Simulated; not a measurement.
{"formula": "Tl3BSe3", "space_group": "P2_1/m", "property": "spin–orbit splittings at the band edges", "method": {"name": "r²SCAN with spin–orbit coupling", "program": "dft", "known_error": "In our tests on 11 semiconductors with no atom heavier than tellurium, r²SCAN's split-off energies were typically 5% under the measured ones (in Carrier and Wei, arXiv:cond-mat/0403409), while its gaps are usually too narrow, and its spin splittings have had only one test against measurement (Sakano et al., arXiv:1205.3005)."}, "notes": ["The bands, and so the gap, were made self-consistent with spin–orbit coupling, with no atom moved.", "The crystal has an inversion, which with time reversal keeps every level twofold, so no band's spins are split.", "Coordinates of k are in the reciprocal axes of the conventional cell.", "The remaining notes are on the crystal's structure and ground state.", "Without spin–orbit coupling, a narrow gap in r²SCAN+rVV10 of a compound of Sb, Te, Hg or Tl can be too wide as well as too narrow.", "With spin–orbit coupling a gap in r²SCAN+rVV10 is usually too narrow, so it needn't be nearer the real one than the gap without."], "values": {"r²SCAN_gap_without_the_coupling_eV": 1.09, "r²SCAN_gap_with_the_coupling_eV": 0.95, "valence_top_at": "near k = (0.12, 0, −0.43)", "conduction_bottom_at": "near k = (0.42, 0, 0.42)", "valence_spin_splitting_meV": 0, "valence_spin_splitting_coefficient_α_eV_Å": 0, "conduction_spin_splitting_meV": 0, "conduction_spin_splitting_coefficient_α_eV_Å": 0}, "structure": {"cell": {"a": 5.546, "b": 10.098, "c": 6.832, "beta": 97.01}, "sites": [["Tl", "2e", 0.1921, 0.25, 0.0201], ["Tl", "4f", 0.2679, 0.5571, 0.6672], ["B", "2e", 0.6071, 0.25, 0.7389], ["Se", "2e", 0.3106, 0.25, 0.5519], ["Se", "4f", 0.2456, 0.5822, 0.1669]], "relaxed_in": "r²SCAN+rVV10", "starting_structure": "a measured one from the Crystallography Open Database"}, "ground_state": {"method": "r²SCAN+rVV10", "program": "dft", "energy_above_hull_meV_per_atom": 0, "magnetic_order": "none"}, "notes_on_the_results": {"notes": ["Without the coupling, neither edge is a threefold level that lies clear of the other bands, so no split-off energy is given."]}, "run_times": {"this_property": ["r²SCAN single point (14 atoms, 24 k-points): 13 s on 4 vCPUs (AMD EPYC).", "r²SCAN single point (14 atoms, 108 k-points): 11 s on 16 vCPUs (AMD EPYC).", "r²SCAN single point with band energies, 3 runs (14 atoms, 24 k-points): from 10 s (bands at 57 k-points) to 13 s (bands at 78 k-points) on 16 vCPUs (AMD EPYC), summing to 33 s.", "r²SCAN+SOC single point with band energies (14 atoms, 24 k-points, with a search for the band edges over many further k-points): 37 s on 16 vCPUs (AMD EPYC).", "Together these used 22 vCPU-minutes."]}}